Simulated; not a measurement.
{"formula": "Rb3RuOF5", "space_group": "I4mm", "property": "Mössbauer parameters", "of": {"nucleus": "99Ru"}, "method": {"name": "r²SCAN", "program": "dft", "known_error": "In our tests its isomer shifts missed 11 measured ones by 0.06 mm/s on average, of a range of 1.9."}, "notes": ["The parameters are for atoms at rest. Velocities are for the γ ray of 89.4 keV. The coupling is eQVzz, for the excited level's tabulated quadrupole moment Q of +231 mb (Stone, IAEA, INDC(NDS)-0833, 2021).", "The hyperfine field rests on the calculated magnetic order, leaves out its orbital and dipolar parts, which can be as large, and isn't given as a value. In our tests on two oxides, with parallel spins, it was 0.9 and 2.9 times the measured one.", "The isomer shift is against Ru metal, from the density at the nucleus by a straight line that is fitted to the measured shifts of 11 sites. Four of those are complex ions, which we calculated in salts of our own choice. We haven't compared this nucleus's calculated couplings with measured ones.", "The gradients are those of the magnetic state, whose order, uneven filling of the orbitals or slight distortion can give a site a gradient or an asymmetry that the structure's symmetry forbids.", "The gradient at Ru depends on how its open d shell is filled, which spin–orbit coupling, left out here, can change. In our tests on four salts of Fe with nearly degenerate d orbitals, the splittings were mostly 1.6 to 3 times too large.", "The remaining notes are on the crystal's structure and ground state.", "r²SCAN can choose the wrong magnetic order, or give one to a crystal that really has none."], "caution": "The crystal's structure or ground state is in some doubt; see the notes after the results.", "structure": {"cell": {"a": 6.488, "c": 9.094}, "sites": [["Rb", "2a", 0, 0, 0], ["Rb", "4b", 0, 0.5, 0.2459], ["Ru", "2a", 0, 0, 0.4884], ["O", "2a", 0, 0, 0.2936], ["F", "2a", 0, 0, 0.7127], ["F", "8c", 0.2169, 0.2169, 0.5013]], "relaxed_in": "r²SCAN", "starting_structure": "a calculated one from the Open Quantum Materials Database"}, "values": {"sites": {"Ru": {"isomer_shift_mm_per_s": -0.43, "quadrupole_coupling_mm_per_s": 0.5, "Vzz_1e21_V_per_m2": 6.44, "asymmetry": 0, "Vzz_axis": "along c (towards a neighbouring O)", "contact_hyperfine_field_T": null}}}, "ground_state": {"method": "r²SCAN", "program": "dft", "energy_above_hull_meV_per_atom": 36, "magnetic_order": "antiferromagnetic"}, "notes_on_the_results": {"notes": ["At Ru the calculation gives a contact hyperfine field of size 34.5 T.", "By Löwdin's projections, Ru's d orbitals hold 6.09 electrons, and dxy + dx²−y² − (dxz + dyz)/2 − dz² is +0.43, with z along the axis of Vzz. These counts move charge from anions to cations, so they compare only between sites with like neighbours, and to about 0.03 electron. A positive imbalance makes Vzz more positive, but uneven p orbitals, which aren't counted, often outweigh it.", "The remaining notes are on the crystal's structure and ground state.", "Without a U, the gap in r²SCAN of a compound with moments on an open d shell can be several times too narrow.", "The ground state leaves out spin–orbit coupling, which is strong on Ru, and can change or remove the moments, and with them the order and any gap."]}, "run_times": {"this_property": ["r²SCAN single point with electric field gradients (20 atoms, 96 k-points, spin-polarised): 25 s on 16 vCPUs (Intel Xeon).", "r²SCAN single point (20 atoms, 96 k-points, spin-polarised): 25 s on 16 vCPUs (Intel Xeon).", "Together these used 13 vCPU-minutes."]}}